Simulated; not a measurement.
{"formula": "Zr3Ru2Au", "space_group": "P4/mmm", "property": "electric field gradients and quadrupole couplings", "method": {"name": "r²SCAN", "program": "dft", "known_error": "These runs use's own PAW data, which differ from the ground state's."}, "notes": ["The gradients are for atoms at rest. Vzz is the tensor's principal value of largest size. A coupling is the size of eQVzz/h, for the isotope's tabulated quadrupole moment Q (Stone, IAEA, INDC(NDS)-0833, 2021). A site's number counts its element's sites in the structure's order.", "Spin–orbit coupling is left out, which can move the gradients at and beside Au. In our tests it moved some heavy elements' by next to nothing, and Bi's in Bi₂Se₃ by over half."], "values": {"sites": {"Zr1": {"Vzz_1e21_V_per_m2": -1.1, "asymmetry": 0.0, "isotope": "91Zr", "quadrupole_coupling_size_MHz": 4.7, "highest_NQR_line_MHz": 1.41}, "Zr2": {"Vzz_1e21_V_per_m2": null}, "Ru": {"Vzz_1e21_V_per_m2": null}, "Au": {"Vzz_1e21_V_per_m2": 0.69, "asymmetry": 0.0, "Vzz_axis": "along c", "isotope": "197Au", "quadrupole_coupling_size_MHz": 9.07, "highest_NQR_line_MHz": 4.53}}}, "structure": {"cell": {"a": 3.243, "c": 10.397}, "sites": [["Zr", "1a", 0, 0, 0], ["Zr", "2g", 0, 0, 0.3163], ["Ru", "2h", 0.5, 0.5, 0.1587], ["Au", "1d", 0.5, 0.5, 0.5]], "relaxed_in": "r²SCAN", "starting_structure": "a calculated one from the Alexandria database"}, "ground_state": {"method": "r²SCAN", "program": "dft", "energy_above_hull_meV_per_atom": 51, "magnetic_order": "none"}, "notes_on_the_results": {"notes": ["In 10²¹ V/m², Vzz comes out as −0.04 (asymmetry 0.00) at Zr2 and +0.16 (asymmetry 0.00) at Ru. That isn't given as a value, since it changes much with the k-points.", "By Löwdin's projections in the DFT code, Au's d orbitals hold 9.57 electrons, and dxy + dx²−y² − (dxz + dyz)/2 − dz² is +0.01, with z along the axis of Vzz. These counts move charge from anions to cations, so they compare only between sites with like neighbours, and to about 0.03 electron. A positive imbalance makes Vzz more positive, but uneven p orbitals, which aren't counted, often outweigh it.", "The gradient at Au is less sure than the known error says. Those of linear gold(I) were 11 to 38% too small, and those of square-planar gold(III) up to 1.9 mm/s off, most of all where the measured one is near zero.", "At Zr1, a coarser mesh of k-points may change the gradient by up to a quarter, or by 0.04 × 10²¹ V/m² where it is small."]}, "run_times": {"this_property": ["r²SCAN single point with electric field gradients (6 atoms, 3,610 k-points): 29 s on 4 vCPUs (Intel Xeon).", "r²SCAN single point with electric field gradients on a coarser k-mesh as a check (6 atoms, 1,734 k-points): 23 s on 4 vCPUs (Intel Xeon).", "r²SCAN single point (6 atoms, 768 k-points): 14 s on 4 vCPUs (AMD EPYC).", "Together these used 4.4 vCPU-minutes."]}}